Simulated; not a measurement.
{"formula": "Ag4InGa", "space_group": "Cmcm", "property": "optical response and colour of a metal", "method": {"name": "r²SCAN", "program": "dft", "known_error": "In our tests on 21 metals, its reflectance near 633 nm missed the measured one by 4 percentage points in the median, but by 19 to 28 in copper, TiN and AuAl₂, and in an earlier test by 38 in VN."}, "notes": ["The spectrum is that of independent particles, without local fields or spin–orbit coupling. The free electrons' damping isn't calculated, but taken as 0.1 eV. The transitions between bands are smeared by 0.1 eV, and their lifetimes, which would smooth peaks and dips, are left out.", "A reflectance is a flat surface's at normal incidence, and the colour is that of its mirror reflection in daylight. They and ε are means over polarisations. The film is free-standing and has that mean ε, and the sunlight is AM1.5G. The sphere is far smaller than the wavelength, and a value for a range is a mean over photon energy.", "r²SCAN puts the filled d bands of Ag too high, so any transitions from them begin too low, in a true metal by some tenths of an eV.", "The lowest plasmon is taken as the first energy at which ε₁ rises through zero with an ε₂ under 2, or under 5 if that zero is sharp. The strongest peak of energy loss can lie far higher. Over 8 eV ε₁ often grazes zero, so the plasmon can be many eV wide, and another zero could have counted. Its energy hasn't been tested against measurement."], "structure": {"cell": {"a": 8.641, "b": 11.045, "c": 4.545}, "sites": [["Ag", "8g", 0.1649, 0.1693, 0.25], ["Ag", "8g", 0.1706, 0.4267, 0.25], ["In", "4c", 0, 0.6765, 0.25], ["Ga", "4c", 0, 0.9362, 0.25]], "relaxed_in": "r²SCAN", "starting_structure": "a calculated one from the Alexandria database"}, "values": {"unscreened_plasma_energy_of_free_electrons_eV": 6.05, "least_unscreened_plasma_energy_over_polarisations_eV": 5.36, "polarisation_of_plasmon_and_onset": "along c", "lowest_plasmon_eV": 9.63, "interband_onset_eV": null, "reflectance_percent": {"450 nm": 74, "550 nm": 75, "633 nm": 74, "650 nm": 74}, "permittivity_at_633_nm": {"ε1": -19, "ε2": 26}, "interband_ε2": {"0.5 eV": 74, "0.75 eV": 58, "1 eV": 47, "1.25 eV": 41, "1.5 eV": 39, "2 eV": 24, "3 eV": 8.7, "5 eV": 3.0}, "plasmonic_quality_−ε1/ε2_at_633_nm": 0.74, "colour_CIELAB": {"L*": 89, "a*": -1, "b*": 0, "C*": 1}, "sunlight_absorbed_by_an_opaque_piece_percent": 25, "daylight_through_a_10_nm_film_percent": 17, "width_of_hyperbolic_range_eV": 0.0, "absorption_of_a_small_sphere_in_water_um2_per_um3": {"400 to 700 nm": 10, "700 to 1350 nm": 2.8}, "mean_interband_ε2_from_800_to_2500_nm": 50}, "ground_state": {"method": "r²SCAN", "program": "dft", "energy_above_hull_meV_per_atom": 41, "magnetic_order": "none"}, "notes_on_the_results": {"notes": ["The free electrons' plasma energy is 6.05 eV (5.4 along a, 6.0 along b and 6.7 along c). The plasmon is given for light polarised along c, where the crystal conducts best. With the transitions between bands, the lowest plasmon lies at 9.63 eV, where that polarisation's ε₁ rises through zero and ε₂, with the free electrons' part, is 1.6.", "For light polarised along c, the ε₂ of the transitions between bands is already over 1 at 0.3 eV, the lowest energy that is looked at, so no onset is given. A clear window, in which it stays under 1 just above the plasmon, is looked for only where the plasmon lies under 5 eV.", "At 633 nm, depending on the polarisation, it reflects 70% along a, 76% along b and 75% along c, a contrast of 6 points.", "Between 0.5 and 5 eV, a small sphere of it in water absorbs with its most prominent peak at 4.57 eV, where its cross-section for each volume is 160 μm² per μm³ and ε is −3.0 + 2.5i for the polarisation that absorbs most. The sphere's plasmon needs ε₁ near −3.5 and a small ε₂.", "From 0.97 eV to 1.52 eV, ε₁ is negative for one polarisation and positive for another. But to count as hyperbolic it has to be larger in size than ε₂ in both, and no such range is 0.05 eV wide. Within that stretch it comes nearest at 1.36 eV, where ε is 7.1 + 44i along a, −31 + 42i along b and −28 + 41i along c.", "The remaining notes are on the crystal's structure and ground state.", "The crystal's relaxation began in space group C2/c with 12 atoms in the primitive cell, and ended within 0.03 Å of the higher symmetry of space group Cmcm."]}, "run_times": {"this_property": ["r²SCAN single point with independent-particle optics (12 atoms, 288 k-points, 72-point k-mesh for the optics, 168 bands, k·p interpolation between the k-points): 76 s on 16 vCPUs (Intel Xeon)."]}}